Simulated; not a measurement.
{"formula": "C6H4CdN4S2", "space_group": "P2_1/m", "property": "relaxed structure and formation energy", "method": {"name": "r²SCAN+rVV10", "program": "dft", "known_error": "On molecular and organic crystals with hydrogen in our tests, none with a Hubbard U, it put 14 formation energies 0.1 eV per atom below their measured enthalpies, and made volumes 5% too small, on average. Its competing phases and elements may have used one too. Put on one zero, their energies agreed within 0.13 meV per atom in nine of ten, but about one magnetic run in fifty ended in another state."}, "notes": ["The hull is built from a list of measured and predicted phases of these elements, in the same method. Most of those were relaxed by a learned potential and then loosely by DFT, which in a few left the potential's cell as it was.", "The formation energy leaves out zero-point energy, which matters with so much hydrogen.", "An organic compound can lie far above the hull and still keep, since its bonds change only over high barriers.", "The groups are judged by their atoms' distances, and leave out bonds to metals.", "A label such as C1 counts that element's sites, in the structure's order.", "The formation energy is relative to hcp Cd, graphite, N₂ molecules, H₂ molecules and orthorhombic S₈.", "Our list of phases has no other structure of this formula, so none was compared.", "The gap in r²SCAN+rVV10 is typically 20 to 30% too narrow, by our tests."], "values": {"formation_energy_eV_per_atom": 0.025, "energy_above_hull_meV_per_atom": 255, "cohesive_energy_eV_per_atom": 4.81, "band_gap_eV": 2.76, "gap_is_direct": false, "least_direct_gap_eV": 2.84, "density_g_per_cm3": 2.23, "volume_Å3_per_atom": 13.51, "magnetic_order": "none", "covalent_groups_of_non_metals_per_formula_unit": {"C4H4N2": 1, "CNS": 2}, "dimensions_of_bonding": 2, "is_polar": false, "nearest_neighbours_Å": {"C–H": 1.08, "C–N": 1.18, "C–S": 1.63, "Cd–N": 2.28}, "neighbours": {"Cd": "4 N (2 at 2.28 and 2 at 2.40 Å) and 2 S at 2.74 Å [CdN₄S₂ octahedron, angles 84 to 96°]", "C1": "1 H at 1.08 Å and 2 N at 1.33 Å (N–C–N 125°)", "C2": "1 H at 1.08 Å and 2 C at 1.38 Å (C–C–C 117°)", "C3": "1 H at 1.08 Å, 1 N at 1.34 Å and 1 C at 1.38 Å (N–C–C 122°)", "C4": "1 N at 1.18 Å and 1 S at 1.63 Å (N–C–S 178°)", "N1": "2 C at 1.33 and 1.34 Å (117° apart) and 1 Cd at 2.40 Å", "N2": "1 C at 1.18 Å and 1 Cd at 2.28 Å (C–N–Cd 143°)", "H1, H2 and H3": "1 C at 1.08 Å", "S": "1 C at 1.63 Å and 1 Cd at 2.74 Å (C–S–Cd 94°)"}, "lowest_mixture_of_other_formulas": [{"formula": "C3H6N6", "space_group": "P2_1/c", "share_of_atoms": 0.353, "formation_energy_eV_per_atom": -0.23}, {"formula": "C", "share_of_atoms": 0.282}, {"formula": "(NH4)2S5", "space_group": "P2_1/c", "share_of_atoms": 0.176, "formation_energy_eV_per_atom": -0.3, "structure_is_from": "the Materials Project"}, {"formula": "CdS", "space_group": "P6_3mc", "share_of_atoms": 0.118, "formation_energy_eV_per_atom": -0.786, "structure_is_from": "the Materials Project"}, {"formula": "N2", "space_group": "P4_2/mnm", "share_of_atoms": 0.071, "formation_energy_eV_per_atom": -0.047, "structure_is_from": "the Materials Project"}], "energy_above_that_mixture_meV_per_atom": 255}, "measured": ["Measured at an unlisted temperature: a = 5.636 Å, b = 12.495 Å, c = 7.152 Å and β = 105.63° (Jeß et al., Dalton Transactions, 2011; COD 7017724). The relaxed volume is 5.3% smaller. In the measured cell, the relaxed fractional coordinates put every atom but H within 0.14 Å of its measured place, and every H within 0.28 Å. A measured place of H is often rough, above all where it was found with X-rays, which hardly see H and put it too near the atom that it is bonded to.", "Measured: volume 14.26 Å³/atom (293 K, diffraction)."], "structure": {"cell": {"a": 5.562, "b": 12.391, "c": 6.89, "beta": 104.61}, "sites": [["Cd", "2a", 0, 0, 0], ["C", "2e", 0.1017, 0.25, 0.1157], ["C", "2e", 0.5405, 0.25, 0.3883], ["C", "4f", 0.4214, 0.1548, 0.315], ["C", "4f", 0.4382, 0.0963, 0.8096], ["N", "4f", 0.2019, 0.1548, 0.1788], ["N", "4f", 0.3515, 0.6007, 0.1022], ["H", "2e", 0.718, 0.25, 0.4985], ["H", "2e", 0.9246, 0.25, 0.0045], ["H", "4f", 0.5026, 0.0769, 0.3641], ["S", "4f", 0.1488, 0.0874, 0.6842]], "relaxed_in": "r²SCAN+rVV10", "before_relaxation": {"source": "a measured one from the Crystallography Open Database", "space_group": "P2_1/m", "cell": {"a": 5.636, "b": 12.495, "c": 7.152, "beta": 105.63}, "sites": [["Cd", "2a", 0, 0, 0], ["C", "2e", 0.0978, 0.25, 0.117], ["C", "2e", 0.5192, 0.25, 0.3922], ["C", "4f", 0.4063, 0.1565, 0.3188], ["C", "4f", 0.4335, 0.0926, 0.8126], ["N", "4f", 0.1926, 0.1554, 0.1789], ["N", "4f", 0.3582, 0.5954, 0.1098], ["H", "2e", 0.6676, 0.25, 0.4887], ["H", "2e", 0.9497, 0.25, 0.0202], ["H", "4f", 0.4795, 0.0919, 0.367], ["S", "4f", 0.1396, 0.0853, 0.6988]]}}, "notes_on_the_results": {"notes": ["DFT reaches this structure both by itself and after a learned potential has taken the relaxation's first steps. No distortion of lower symmetry was looked for, except any that an order of spins or orbitals brings, so the crystal may be unstable against one.", "Its volume ends 5% smaller than in the measured structure from which it began. The calculation leaves out thermal and zero-point expansion.", "The strongest bonds, judged by their lengths, form layers, and the shortest contact between those is H–H at 2.68 Å. Between atoms other than H it is C–S at 3.38 Å.", "The relaxed crystal is itself among the listed phases, and the Materials Project or the COD lists a sample in its space group.", "No moments survive from a start with parallel spins.", "The band gap is indirect, from the zone-boundary point k = (0.5, 0, −0.5) to a point near k = (0.09, 0, 0.07). The least direct gap lies at a point near k = (0.09, 0, 0.07). Here k is in the reciprocal axes of the conventional cell."]}, "run_times": {"relaxation_and_ground_state": ["The learned potential PET-MAD, first guess at the structure, which DFT may not use (34 atoms): 16 s on 4 vCPUs (AMD EPYC).", "r²SCAN+rVV10 single point, 2 runs (34 atoms, 24 k-points, spin-polarised): 14 s each on 16 vCPUs (AMD EPYC).", "r²SCAN+rVV10 relaxation, 4 runs (34 atoms): from 9 s (24 k-points, 2 steps) to 30 s (24 k-points, 12 steps) on 16 vCPUs (AMD EPYC), summing to 74 s.", "r²SCAN+rVV10 single point with band energies, 3 runs (34 atoms, 24 k-points): from 7 s (bands at 10 k-points) to 15 s (bands at 80 k-points) on 16 vCPUs (AMD EPYC), summing to 36 s.", "Together these used 38 vCPU-minutes."]}}